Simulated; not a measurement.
{"material": "A free film of polar orthorhombic (Pca2₁) ZrO2 with (111) faces, 5 layers of cations thick, at +3% biaxial strain, bare", "series": ["A free film of polar orthorhombic (Pca2₁) ZrO2 with (111) faces, 5 layers of cations thick, bare. What changes is the strain.", "A free film of a compound in the phase polar orthorhombic (Pca2₁) with (111) faces, 5 layers of cations thick, at +3% biaxial strain, bare. What changes is the compound.", "A free film of ZrO2 with faces that come from the fluorite cube's {111}, 5 layers of cations thick, at +3% biaxial strain, bare. What changes is the phase and its face.", "A free film of polar orthorhombic (Pca2₁) ZrO2 with (111) faces, 5 layers of cations thick, at +3% biaxial strain. What changes is what cancels the polarisation's bound charge."], "method": "Plane-wave PAW DFT in VASP 6.6.1, with static nuclei and a 600 eV cutoff, on a neutral periodic film of Zr20O40 with 14 Å of vacuum and a dipole correction. It was cut from the crystal's r²SCAN+rVV10 structure (indexed on a cell of 5.273, 5.062 and 5.085 Å at 90.0°, 90.0° and 90.0°), with a face of 7.390 × 7.529 Å at 60.8°. Energies are on a 1×2 k-mesh that is shifted off Γ. Levels are on a 2×2 one with Γ, which can miss a band's edge, and so are HSE06's energies, as differences from r²SCAN+rVV10's. One-shot HSE06 is HSE06's energy and levels on r²SCAN+rVV10's orbitals, without self-consistency. There is no vibrational energy, substrate or electrode. The learned potential PET-MAD, with an electrostatic term of ours, relaxed 544 arrangements of a face on 1 cut between the layers of cations, with the inside held, and then 30 whole films. It also relaxed 4 starts made from the forms that like films take at another thickness or strain, in a smaller cell or in a like compound. With steps from PET-MAD, r²SCAN+rVV10 relaxed 3 structures, and this is the lowest that keeps the phase. The others ended +0.03 and +0.11 eV from it. No larger cell was searched, and no other phase unless this film or a like one fell into it. Every atom was free, with no symmetry. The other functionals' values are single points on that structure and on its crystal's. By our own marks, a film keeps its phase if at most a twentieth of its middle layers' bonds break, as few are new, and as vectors they lie within 0.35 Å of the crystal's on average. A bond that moves by over 1.2 Å counts as broken.", "known_errors": ["r²SCAN+rVV10's bare surface energies, as means over Wulff shapes, against 17 measured on oxides, nearly all by calorimetry on powders: 28% off on average (our mark is 25%), and 7 are too large in size; the changes between them are 79% off (mark 50%), and 37 of 49 go the right way. This missed our marks. The measurements disagree too: monoclinic ZrO2 has 3.45 J/m² by its heat of solution (Radha et al., 2009), and 1.93 by that of adsorbing water (Drazin and Castro, 2015).", "r²SCAN+rVV10's shifts of the outer atoms, against 18 from diffraction on TiO2, Al2O3, MgO and ZnO: 64% off on average (our mark is 40%), and 12 are too large in size; 16 of 18 have the right sign. This missed our marks.", "The crystals' ionisation energies in HSE06, one-shot or self-consistent, against 9 from photoemission on oxides and GaN: 7% off on average (our mark is 10%), and 3 are too large in size; the changes between them are 71% off (mark 50%), and 24 of 27 go the right way. This missed our marks.", "A search with twice the effort, from another seed, found a lower form, by over 0.02 J/m², in 0 of 40 bare films that keep their phase. The largest gain was 0.00 J/m², or 0% of their mean surface energy.", "The records give the forms so found, but a film with no such start may have missed as much.", "In PBEsol, Quantum ESPRESSO's energies for each area differ from VASP's by 1.1% on average, in 82 of our bare films.", "On average over the 319 of our bare ZrO2 films that had both, one-shot HSE06 differs from self-consistent HSE06 by 0.2% in the energy for each area, +0.05 eV (+0.6%) in the ionisation energy and +0.12 eV (+2.4%) in the gap."], "doubts": ["Some of these results are doubtful; see the notes after them."], "thickness_at_the_crystal's_density_nm": 1.45, "r²SCAN+rVV10_phase": "Of the 53 bonds that its middle has as cut, it has broken 0, and it has made 0 new. As vectors they lie 0.16 Å from the crystal's. The coordination there is 6.3. So it keeps its phase.", "energies": {"about": "The film's energy over that of its crystal under the same strain, for the area of its two faces, so it's their mean.", "excess_energy_J_per_m2": {"r²SCAN+rVV10": 1.59, "r²SCAN": 1.377, "PBEsol": 1.29, "LDA": 1.478, "one-shot HSE06": 1.271, "spread_as_percent_of_the_main_value": 20}, "the_compound's_usual_phase": "monoclinic (P2₁/c)", "the_film's_energy_over_that_phase's_crystal_meV_per_cation": {"r²SCAN+rVV10": 576.3, "r²SCAN": 515.4, "PBEsol": 509.1, "LDA": 584.9, "one-shot HSE06": 507.2}, "its_own_crystal's_part_of_that_meV_per_cation": {"r²SCAN+rVV10": 94.4, "r²SCAN": 98.3, "PBEsol": 118.1, "LDA": 137.1, "one-shot HSE06": 122.0}}, "r²SCAN+rVV10_stress": {"about": "The film's stress beyond its crystal's, as the mean of its two faces. It's positive where a face would shrink, and x is along the cell's first axis.", "excess_stress_N_per_m": {"xx": 1.68, "yy": -0.44, "xy": 0.03}, "the_crystal's_own_GPa": {"xx": 8.37, "yy": 8.0, "xy": 1.0}}, "r²SCAN+rVV10_polarisation": {"the_crystal's_bound_charge_by_formal_charges": "0.67 e on each face of the cell (22 μC/cm²), positive on the bottom", "cations'_mean_shift_against_the_anions_along_x_y_and_the_normal_A": {"in_the_crystal": [0.189, -0.086, -0.122], "in_the_film's_middle": [0.151, -0.045, -0.016]}, "about_that_shift": "The film's is the crystal's, plus the mean change in each middle cation's offset from the centre of the 8 anions that are its nearest in the unstrained crystal. ", "that_shift_in_the_middle_along_the_crystal's_as_percent_of_it": 59}, "levels_eV": {"the_top's_vacuum_over_the_bottom's": {"r²SCAN+rVV10": 0.38, "r²SCAN": 0.38, "PBEsol": 0.34, "LDA": 0.34}, "about_the_edges": "Against the vacuum beside each face. The film's own edges are its last filled and first empty levels, wherever in the film they lie. The crystal's edges are those of the bulk, placed by the mean potential at the middle layers' cations, so they leave out surface states and confinement.", "the_film's_own_edges": {"r²SCAN+rVV10": {"top": {"ionisation_energy": 6.9, "electron_affinity": 3.18}, "bottom": {"ionisation_energy": 6.52, "electron_affinity": 2.8}, "gap": 3.72}, "one-shot HSE06": {"top": {"ionisation_energy": 7.64, "electron_affinity": 2.72}, "bottom": {"ionisation_energy": 7.26, "electron_affinity": 2.34}, "gap": 4.92}}, "the_crystal's_edges": {"r²SCAN+rVV10": {"top": {"ionisation_energy": 7.18, "electron_affinity": 2.86}, "bottom": {"ionisation_energy": 6.8, "electron_affinity": 2.48}, "gap": 4.32}, "one-shot HSE06": {"top": {"ionisation_energy": 7.91, "electron_affinity": 2.39}, "bottom": {"ionisation_energy": 7.54, "electron_affinity": 2.01}, "gap": 5.53}}}, "r²SCAN+rVV10_structure": {"about": "Coordinations are Hoppe's effective ones, with their weighted bond lengths. An anion's charge is Bader's, with its hydrogens'. A face's anions are those down to 1.2 Å under its outer layer of cations.", "space_group_within_0.05_A": "P1", "its_cut_leaves_two_like_faces": false, "the_crystal": {"coordination": 6.5, "bond_A": 2.154, "bader_charge_e": 2.68, "anions": ["4 O on 3 cations at 2.13 Å, -1.33 e", "4 O on 4 cations at 2.23 Å, -1.35 e"]}, "layers_of_cations_from_the_top": {"coordination": [5.4, 6.4, 6.3, 6.3, 5.4], "bond_A": [2.127, 2.143, 2.139, 2.138, 2.121], "bader_charge_e": [2.65, 2.68, 2.68, 2.68, 2.64]}, "spacings_between_them_A": [2.831, 2.862, 2.882, 2.828], "their_changes_from_the_crystal's_percent": [-2.1, -1.0, -0.3, -2.2], "each_face's_anions_and_any_foreign_ones_inside": {"top": ["2 O on 2 cations at 2.03 Å, -1.28 e", "4 O on 3 cations at 2.20 Å, -1.35 e", "2 O on 4 cations at 2.23 Å, -1.33 e"], "bottom": ["2 O on 2 cations at 2.03 Å, -1.28 e", "4 O on 3 cations at 2.17 Å, -1.34 e", "2 O on 4 cations at 2.23 Å, -1.35 e"]}, "cell_A": [[7.39, 0.0, 0.0], [3.679, 6.569, 0.0], [0.0, 0.0, 27.4]], "fractional_positions": {"O": "0.2747 0.2860 0.7440; 0.7709 0.9460 0.7356; 0.8215 0.3290 0.7310; 0.3106 0.8658 0.7281; 0.1726 0.6327 0.6897; 0.6856 0.6715 0.6867; 0.5601 0.2613 0.6733; 0.1311 0.1930 0.6700; 0.9493 0.9744 0.6412; 0.4941 0.9928 0.6301; 0.4487 0.6115 0.6273; 0.9852 0.5413 0.6230; 0.8294 0.3220 0.5871; 0.3457 0.3353 0.5812; 0.7961 0.8806 0.5703; 0.2268 0.9286 0.5694; 0.6166 0.6551 0.5349; 0.1551 0.6633 0.5277; 0.0970 0.2950 0.5203; 0.6438 0.2270 0.5187; 0.4815 0.0088 0.4873; 0.0062 0.0078 0.4779; 0.4490 0.5583 0.4640; 0.8818 0.6181 0.4622; 0.2715 0.3340 0.4296; 0.8115 0.3467 0.4218; 0.7462 0.9875 0.4187; 0.3109 0.9009 0.4155; 0.1360 0.6998 0.3793; 0.6720 0.6831 0.3699; 0.1145 0.2263 0.3602; 0.5149 0.3037 0.3561; 0.9030 0.0351 0.3304; 0.4713 0.0142 0.3178; 0.9841 0.5664 0.3117; 0.4074 0.6640 0.3117; 0.7842 0.3867 0.2735; 0.7798 0.8943 0.2596; 0.3296 0.3222 0.2570; 0.1550 0.9807 0.2560", "Zr": "0.9832 0.0211 0.7122; 0.4809 0.0347 0.7081; 0.0170 0.4626 0.7039; 0.4919 0.5477 0.7012; 0.6712 0.6970 0.6072; 0.1441 0.7054 0.6057; 0.6603 0.1748 0.6029; 0.1559 0.2061 0.5964; 0.3291 0.3695 0.5020; 0.8011 0.3870 0.4996; 0.3241 0.8453 0.4980; 0.8078 0.8875 0.4948; 0.9895 0.0473 0.4005; 0.4609 0.0655 0.3931; 0.9895 0.5186 0.3924; 0.4677 0.5680 0.3877; 0.0942 0.7820 0.2953; 0.6688 0.7036 0.2942; 0.6157 0.1976 0.2864; 0.1279 0.2326 0.2847"}}, "notes_on_the_results": {"doubts": ["By formal charges, the crystal's polarisation and any moved ions leave over 11 μC/cm² on each face. So its energy and stress include those of the field and the changed polarisation throughout it, and aren't its faces' own."]}, "run_times": ["a crystal's r²SCAN+rVV10 relaxation in VASP, with steps from PET-MAD, 10 runs (12 to 24 atoms): 274 to 1,537 s each on 16 vCPUs (AMD EPYC, Intel Xeon).", "a crystal's r²SCAN+rVV10 relaxation in VASP, with steps from PET-MAD, 3 runs (12 atoms): 330 to 849 s each on 8 vCPUs (AMD EPYC, Intel Xeon).", "a search of the faces with the learned potential PET-MAD, 2 runs (60 atoms): 323 to 591 s each on 16 vCPUs (AMD EPYC, Intel Xeon).", "a film's r²SCAN+rVV10 relaxation in VASP, with steps from PET-MAD, 3 runs (60 atoms): 856 to 1,061 s each on 16 vCPUs (AMD EPYC, Intel Xeon).", "relaxations with the learned potential PET-MAD (60 atoms): 121 s on 8 vCPUs (AMD EPYC).", "a film's single points in VASP, in r²SCAN+rVV10, r²SCAN, PBEsol and the LDA, with Bader's charges by critic2 (60 atoms): 948 s on 16 vCPUs (AMD EPYC).", "a film's one-shot HSE06 single point in VASP, after one in r²SCAN+rVV10 (60 atoms): 1,682 s on 16 vCPUs (Intel Xeon).", "a crystal's single points in VASP, in r²SCAN+rVV10, r²SCAN, PBEsol and the LDA, with Bader's charges by critic2, 2 runs (12 atoms): 182 to 209 s each on 8 vCPUs (AMD EPYC, Intel Xeon).", "a crystal's one-shot HSE06 single point in VASP, after one in r²SCAN+rVV10, 4 runs (12 atoms): 169 to 297 s each on 8 vCPUs (AMD EPYC).", "a crystal's single points in VASP, in r²SCAN+rVV10, r²SCAN, PBEsol and the LDA, with Bader's charges by critic2, 2 runs (12 atoms): 179 to 240 s each on 16 vCPUs (AMD EPYC)."]}